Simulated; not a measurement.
{"formula": "CuAlSnSe4", "space_group": "I-4", "property": "point defect", "of": {"defect": "Sb on Sn's site"}, "method": {"name": "HSE06 supercell at one k-point, with the atoms held where r²SCAN+rVV10 left them after a search in PBEsol, and corrected for its size", "program": "VASP 6.6.1, with our DFT code for the band gap and the permittivities, and pydefect 0.10.1 for the correction"}, "notes": ["Charges from +1 to −1 were calculated, in a supercell of 56 atoms whose images lie 11.1 Å apart. There, at one mean-value k-point, away from Γ, VASP relaxed nine defect structures with PBEsol, and then, with r²SCAN+rVV10, the best at each charge that the defect held. A relaxation stops, often at its first step in the second functional, once it is predicted to gain under 4 meV more in the first or 8 meV in the second, and that gain is counted. One that runs out of steps may have up to 50 meV left. The size correction (after Kumagai and Oba) uses a static permittivity of 10.0 to 11.6 by axis.", "Only the nearest neighbours are listed, so longer bonds may be left out.", "The remaining notes are on the crystal's structure and ground state.", "r²SCAN+rVV10 puts Cu's and Ag's filled d levels too high, so such a compound's gap is typically 0.6 to 1.1 eV too narrow, and can close."], "caution": "Some of these results are doubtful; see the notes after them.", "values": {"host_band_gap_eV": 1.59, "stable_charges": [1, 0, -1], "transition_levels": [{"charges": "+1/0", "above_valence_band_eV": 0.83, "below_conduction_band_eV": 0.76}, {"charges": "0/-1", "above_valence_band_eV": 1.03, "below_conduction_band_eV": 0.55}]}, "structure": {"cell": {"a": 5.561, "c": 11.12}, "sites": [["Cu", "2a", 0, 0, 0], ["Al", "2b", 0, 0, 0.5], ["Sn", "2c", 0, 0.5, 0.25], ["Se", "8g", 0.2257, 0.2719, 0.6244]], "relaxed_in": "r²SCAN+rVV10", "starting_structure": "a calculated one from the Materials Project"}, "ground_state": {"method": "r²SCAN+rVV10", "program": "our DFT code", "energy_above_hull_meV_per_atom": 11, "magnetic_order": "none"}, "notes_on_the_results": {"notes": ["VASP then ran HSE06 on three of the defect's structures and on the perfect cell, with the atoms held. Those are the states that were stable in r²SCAN or might become so, and the hybrid hasn't tested any other charge. The valence-band top is the perfect cell's highest level, moved by r²SCAN's step from its k-point to the true top, and the gap of 1.6 eV is HSE06's by our DFT code. These values leave out spin–orbit coupling, which narrows the ground state's gap by 0.04 eV.", "As the Fermi level rises through the gap, the defect's charge goes from +1 to 0, then −1. (+1/0) lies 0.83 eV above the valence-band top and 0.76 eV below the conduction-band bottom. (0/−1) lies 1.03 eV above the valence-band top and 0.55 eV below the conduction-band bottom.", "Counting from the valence-band top, the study from r²SCAN+rVV10's energies, in the same gap, has (+1/0) at 0.76 eV; (0/−1) at 1.00 eV. Not all of that study's levels are settled.", "At a charge of +1, it has 4 Se at 2.57 Å, where Sn had 4 Se at 2.56 Å. At a charge of 0, with one unpaired electron and 76% of the atoms' spin on four Se and one Sb, it has 4 Se at 2.64 to 2.67 Å, where Sn had 4 Se at 2.56 Å. At a charge of −1, it has 4 Se at 2.66 to 2.78 Å, where Sn had 4 Se at 2.56 Å, and lies 0.3 Å off the site.", "The charge 0 is stable by only 0.10 eV, which is within this method's error, so it may not be stable at all."], "on_the_method": {"known_error": "Twenty donors' levels were 0.13 eV from measured ones on average, but the eight deeper than 0.1 eV were 0.3 off and the worst 1.2."}}, "run_times": {"this_property": ["Our DFT code, r²SCAN single point, 2 runs (7 atoms): 9 s (4×4×4 k-mesh) and 14 s (245 k-points) on 4 vCPUs (AMD EPYC).", "Our DFT code, r²SCAN single point with band energies, 2 runs (7 atoms, 128 k-points): 9 s (bands at 3 k-points) and 23 s (bands at 126 k-points) on 4 vCPUs (AMD EPYC).", "Our DFT code, HSE06 single point with band energies (7 atoms, 5×5×5 k-mesh, bands at 2 k-points): 74 s on 16 vCPUs (Intel Xeon).", "Our DFT code, r²SCAN single point with band energies (7 atoms, 128 k-points, bands at 4 k-points): 13 s on 4 vCPUs (Intel Xeon).", "Our DFT code, r²SCAN DFPT Γ-point phonons, permittivity and Born charges with their ground state (7 atoms, 128 k-points, 432-point k-mesh for the density and further k-points of its own for the field's response): 2.2 min on 16 vCPUs (Intel Xeon).", "pydefect, finite-size charge corrections, 10 runs: 2 s each on 4 vCPUs, summing to 20 s.", "Its runs, timed or not, include those on the perfect crystal, and the semilocal search for the defect's structures."]}}